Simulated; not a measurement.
{"material": "A free film of polar orthorhombic (Pca2₁) Hf0.5Zr0.5O2 with (001) faces, 6 layers of cations thick, at -3% biaxial strain, bare", "series": ["A free film of polar orthorhombic (Pca2₁) Hf0.5Zr0.5O2 with (001) faces, 6 layers of cations thick, bare. What changes is the strain.", "A free film of a compound in the phase polar orthorhombic (Pca2₁) with (001) faces, 6 layers of cations thick, at -3% biaxial strain, bare. What changes is the compound.", "A free film of Hf0.5Zr0.5O2 with faces that come from the fluorite cube's {100}, 6 layers of cations thick, at -3% biaxial strain, bare. What changes is the phase and its face.", "A free film of polar orthorhombic (Pca2₁) Hf0.5Zr0.5O2 with (001) faces, 6 layers of cations thick, at -3% biaxial strain. What changes is what cancels the polarisation's bound charge."], "method": "Plane-wave PAW DFT in VASP 6.6.1, with static nuclei and a 600 eV cutoff, on a neutral periodic film of Hf6Zr6O24 with 14 Å of vacuum and a dipole correction. It was cut from the crystal's r²SCAN+rVV10 structure (indexed on a cell of 5.249, 5.038 and 5.061 Å at 90.0°, 90.0° and 90.0°), with a face of 4.887 × 5.091 Å at 90.0°. Hf and Zr fill alternate planes, which cross the film. Energies are on a 2×2 k-mesh that is shifted off Γ. Levels are on a 2×2 one with Γ, which can miss a band's edge, and so are HSE06's energies, as differences from r²SCAN+rVV10's. One-shot HSE06 is HSE06's energy and levels on r²SCAN+rVV10's orbitals, without self-consistency. There is no vibrational energy, substrate or electrode. The learned potential PET-MAD, with an electrostatic term of ours, relaxed 441 arrangements of a face on 1 cut between the layers of cations, with the inside held, and then 49 whole films. It also relaxed 9 starts made from the forms that like films take at another thickness or strain, in a smaller cell or in a like compound, or from its own with Hf and Zr exchanged. This film comes from such a start. With steps from PET-MAD, r²SCAN+rVV10 relaxed 5 structures, and this is the lowest. The others ended +0.07, +0.23, +1.67 and +3.33 eV from it. One that only DFT keeps may have little or no barrier against leaving its phase. No larger cell was searched, and no other phase unless this film or a like one fell into it. Every atom was free, with no symmetry. The other functionals' values are single points on that structure and on its crystal's. By our own marks, a film keeps its phase if at most a twentieth of its middle layers' bonds break, as few are new, and as vectors they lie within 0.35 Å of the crystal's on average. A bond that moves by over 1.2 Å counts as broken.", "known_errors": ["r²SCAN+rVV10's bare surface energies, as means over Wulff shapes, against 17 measured on oxides, nearly all by calorimetry on powders: 28% off on average (our mark is 25%), and 7 are too large in size; the changes between them are 79% off (mark 50%), and 37 of 49 go the right way. This missed our marks. The measurements disagree too: monoclinic ZrO2 has 3.45 J/m² by its heat of solution (Radha et al., 2009), and 1.93 by that of adsorbing water (Drazin and Castro, 2015).", "r²SCAN+rVV10's shifts of the outer atoms, against 18 from diffraction on TiO2, Al2O3, MgO and ZnO: 64% off on average (our mark is 40%), and 12 are too large in size; 16 of 18 have the right sign. This missed our marks.", "The crystals' ionisation energies in HSE06, one-shot or self-consistent, against 9 from photoemission on oxides and GaN: 7% off on average (our mark is 10%), and 3 are too large in size; the changes between them are 71% off (mark 50%), and 24 of 27 go the right way. This missed our marks.", "A search with twice the effort, from another seed, found a lower form, by over 0.02 J/m², in 0 of 40 bare films that keep their phase. The largest gain was 0.00 J/m², or 0% of their mean surface energy.", "The records give the forms so found, but a film with no such start may have missed as much.", "In PBEsol, Quantum ESPRESSO's energies for each area differ from VASP's by 1.1% on average, in 82 of our bare films.", "On average over the 306 of our bare Hf0.5Zr0.5O2 films that had both, one-shot HSE06 differs from self-consistent HSE06 by 0.2% in the energy for each area, +0.05 eV (+0.6%) in the ionisation energy and +0.13 eV (+2.4%) in the gap."], "doubts": ["Some of these results are doubtful; see the notes after them."], "thickness_at_the_crystal's_density_nm": 1.55, "r²SCAN+rVV10_phase": "Of the 42 bonds that its middle has as cut, it has broken 9, and it has made 3 new. As vectors they lie 0.61 Å from the crystal's. The coordination there is 6.4. So it has left its phase, as it was cut. Of the compound's crystals that we calculated, each turned and strained to fit, the nearest to its middle is monoclinic (P2₁/c), with the atoms a root-mean-square 0.18 Å off, and the next is non-polar orthorhombic (Pbcn), at 0.32 Å. That is no close fit.", "energies": {"about": "The film's energy over that of its crystal under the same strain, for the area of its two faces, so it's their mean.", "excess_energy_J_per_m2": {"r²SCAN+rVV10": 1.636, "r²SCAN": 1.302, "PBEsol": 1.287, "LDA": 1.664, "one-shot HSE06": 1.151, "HSE06": 1.148, "spread_as_percent_of_the_main_value": 32}, "the_compound's_usual_phase": "monoclinic (P2₁/c)", "the_film's_energy_over_that_phase's_crystal_meV_per_cation": {"r²SCAN+rVV10": 560.1, "r²SCAN": 502.8, "PBEsol": 474.4, "LDA": 517.7, "one-shot HSE06": 458.8, "HSE06": 458.4}, "its_own_crystal's_part_of_that_meV_per_cation": {"r²SCAN+rVV10": 136.7, "r²SCAN": 165.9, "PBEsol": 141.2, "LDA": 86.9, "one-shot HSE06": 160.8, "HSE06": 161.2}}, "r²SCAN+rVV10_stress": {"about": "The film's stress beyond its crystal's, as the mean of its two faces. It's positive where a face would shrink, and x is along the cell's first axis.", "excess_stress_N_per_m": {"xx": 2.44, "yy": 8.47, "xy": 5.51}, "the_crystal's_own_GPa": {"xx": -15.29, "yy": -16.8, "xy": -0.21}}, "r²SCAN+rVV10_polarisation": {"the_crystal's_bound_charge_by_formal_charges": "0.96 e on each face of the cell (62 μC/cm²), positive on the bottom"}, "levels_eV": {"the_top's_vacuum_over_the_bottom's": {"r²SCAN+rVV10": 0.0, "r²SCAN": 0.0, "PBEsol": 0.0, "LDA": 0.0, "HSE06": 0.0}, "about_the_edges": "Against the vacuum beside each face. The film's own edges are its last filled and first empty levels, wherever in the film they lie.", "the_film's_own_edges": {"r²SCAN+rVV10": {"top": {"ionisation_energy": 7.65, "electron_affinity": 3.31}, "bottom": {"ionisation_energy": 7.65, "electron_affinity": 3.31}, "gap": 4.34}, "one-shot HSE06": {"top": {"ionisation_energy": 8.42, "electron_affinity": 2.87}, "bottom": {"ionisation_energy": 8.42, "electron_affinity": 2.87}, "gap": 5.55}, "HSE06": {"top": {"ionisation_energy": 8.38, "electron_affinity": 2.94}, "bottom": {"ionisation_energy": 8.37, "electron_affinity": 2.94}, "gap": 5.44}}}, "r²SCAN+rVV10_structure": {"about": "Coordinations are Hoppe's effective ones, with their weighted bond lengths. An anion's charge is Bader's, with its hydrogens'. A face's anions are those down to 1.2 Å under its outer layer of cations.", "space_group_within_0.05_A": "P-1", "its_cut_leaves_two_like_faces": false, "the_crystal": {"coordination": 6.8, "bond_A": 2.114, "bader_charge_e": 2.66, "anions": ["4 O on 3 cations at 2.09 Å, -1.32 e", "4 O on 4 cations at 2.15 Å, -1.34 e"]}, "layers_of_cations_from_the_top": {"coordination": [4.9, 6.1, 6.4, 6.4, 6.1, 4.9], "bond_A": [2.039, 2.093, 2.1, 2.1, 2.093, 2.039], "bader_charge_e": [2.58, 2.65, 2.65, 2.65, 2.65, 2.58]}, "spacings_between_them_A": [2.715, 2.719, 2.7, 2.718, 2.714], "their_changes_from_the_crystal's_percent": [5.0, 5.2, 4.5, 5.2, 5.0], "each_face's_anions_and_any_foreign_ones_inside": {"top": ["2 O on 2 cations at 2.01 Å, -1.27 e", "1 O on 3 cations at 2.05 Å, -1.28 e", "1 O on 4 cations at 2.22 Å, -1.36 e"], "bottom": ["2 O on 2 cations at 2.01 Å, -1.27 e", "1 O on 3 cations at 2.05 Å, -1.28 e", "1 O on 4 cations at 2.22 Å, -1.36 e"]}, "cell_A": [[4.887, 0.0, 0.0], [-0.002, 5.091, 0.0], [0.0, 0.0, 29.7]], "fractional_positions": {"O": "0.6799 0.7883 0.7638; 0.1265 0.2933 0.7549; 0.1975 0.7790 0.7033; 0.5944 0.2397 0.6926; 0.6812 0.7365 0.6749; 0.0705 0.1911 0.6605; 0.1460 0.6989 0.6136; 0.5219 0.2449 0.5981; 0.6217 0.7590 0.5851; 0.9959 0.3035 0.5679; 0.0738 0.8060 0.5229; 0.4481 0.2529 0.5059; 0.5493 0.7470 0.4941; 0.9235 0.1939 0.4771; 0.0015 0.6965 0.4321; 0.3756 0.2411 0.4149; 0.4753 0.7552 0.4019; 0.8512 0.3012 0.3863; 0.9266 0.8089 0.3396; 0.3158 0.2635 0.3251; 0.4026 0.7602 0.3074; 0.7995 0.2208 0.2967; 0.8703 0.7064 0.2452; 0.3170 0.2113 0.2362", "Zr": "0.4367 0.5309 0.7333; 0.8336 0.4581 0.6309; 0.3166 0.5414 0.5520; 0.6808 0.4586 0.4480; 0.1638 0.5421 0.3691; 0.5600 0.4688 0.2667", "Hf": "0.9033 0.0223 0.7235; 0.3907 0.9588 0.6431; 0.7536 0.0395 0.5389; 0.2438 0.9605 0.4611; 0.6064 0.0413 0.3569; 0.0936 0.9775 0.2765"}}, "notes_on_the_results": {"doubts": ["This film has left the phase that it was cut from, so its values are those of the lowest form that was found, and its energy for each area isn't that phase's surface energy. ", "The electrons of 1 other start didn't converge, so a lower form may have been missed."]}, "run_times": ["a crystal's r²SCAN+rVV10 relaxation in VASP, with steps from PET-MAD, 6 runs (12 to 24 atoms): 219 to 776 s each on 16 vCPUs (AMD EPYC, Intel Xeon).", "a crystal's r²SCAN+rVV10 relaxation in VASP, with steps from PET-MAD (12 atoms): 668 s on 8 vCPUs (AMD EPYC).", "a search of the faces with the learned potential PET-MAD, 2 runs (36 atoms): 243 to 329 s each on 16 vCPUs (AMD EPYC).", "a film's r²SCAN+rVV10 relaxation in VASP, with steps from PET-MAD, 8 runs (36 atoms): 357 to 2,607 s each on 16 vCPUs (AMD EPYC, Intel Xeon).", "relaxations with the learned potential PET-MAD (36 atoms): 66 s on 8 vCPUs (Intel Xeon).", "a film's relaxation in VASP, with steps from PET-MAD, with no result, 2 runs: 2,334 to 2,460 s each on 16 vCPUs (AMD EPYC).", "a film's single points in VASP, in r²SCAN+rVV10, r²SCAN, PBEsol and the LDA, with Bader's charges by critic2 (36 atoms): 712 s on 16 vCPUs (AMD EPYC).", "a film's one-shot HSE06 single point in VASP, after one in r²SCAN+rVV10 (36 atoms): 358 s on 16 vCPUs (AMD EPYC).", "a film's HSE06 single point in VASP, after one in r²SCAN+rVV10 (36 atoms): 2,367 s on 32 vCPUs (AMD EPYC).", "a crystal's single points in VASP, in r²SCAN+rVV10, r²SCAN, PBEsol and the LDA, with Bader's charges by critic2, 2 runs (12 atoms): 182 to 192 s each on 8 vCPUs (AMD EPYC).", "a crystal's one-shot HSE06 single point in VASP, after one in r²SCAN+rVV10, 4 runs (12 atoms): 89 to 210 s each on 8 vCPUs (AMD EPYC).", "a crystal's HSE06 single point in VASP, after one in r²SCAN+rVV10, 2 runs (12 atoms): 576 to 1,099 s each on 16 vCPUs (AMD EPYC, Intel Xeon).", "a crystal's single points in VASP, in r²SCAN+rVV10, r²SCAN, PBEsol and the LDA, with Bader's charges by critic2, 2 runs (12 atoms): 215 to 322 s each on 16 vCPUs (AMD EPYC).", "a crystal's HSE06 single point in VASP, after one in r²SCAN+rVV10, 2 runs (12 atoms): 929 to 1,308 s each on 32 vCPUs (AMD EPYC)."]}